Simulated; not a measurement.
{"material": "amorphous Ge₃₁As₁₃Te₄₄Se₁₂", "family": "selector and phase-change alloys", "design": {"base": "Te", "second": "Se", "second_percent": 12, "third": "Ge", "third_percent": 31, "fourth": "As", "fourth_percent": 13}, "nominal_atomic_percent": {"As": 13.0, "Ge": 31.0, "Se": 12.0, "Te": 44.0}, "method": "One cell of this glass, which learned potentials quenched from the melt and DFT then relaxed. One cell's values scatter about the glass's. The melts were cooled under a load, which was chosen to bring six trial glasses near their measured densities. So fast a quench leaves more disorder than a real glass has, and the composition may really crystallise or unmix. The cells were relaxed in r²SCAN+rVV10 at one k-point, without spin, first by VASP and then more tightly by our DFT code, which moved this cell's atoms by up to 0.03 Å. The density, the neighbours, the spectrum and HSE06's levels are our DFT code's, of the cells as it left them. The moduli, the formation energy and any dielectric constant are VASP's, of the cells as VASP had left them. A cell counts as relaxed if no force is over 0.15 eV/Å. A learned potential proposes how the ions follow a strain or a field, and directions in which it slides are pinned. That can leave one cell's modulus a fifth too high. The moduli are Voigt's averages, an upper bound. Neighbours are counted within 0.4 Å of the sum of their covalent radii but not across four-membered rings, and their means are over the atoms. The mean bond length averages each kind of bond's median. The formation energy is from the elements' crystals and molecules, whose runs had their own cutoff and k-meshes, with no correction. The electrons' responses are plain r²SCAN's. The spectrum is our DFT code's, of independent electrons on a 2×2×2 mesh, with the empty bands raised by HSE06's shift. Tauc's line is fitted where α is 100,000 to 400,000 per cm. The index is at 1550 nm, from that spectrum alone. The index leaves out the defects' absorption, below the Tauc gap or under 0.25 eV in r²SCAN. From that cut up to the foot of the range of Tauc's fit, or to 0.2 eV above the cut if that is higher, ε₂ is capped by a curve of Tauc's form, (1 − cut/E)², which is scaled to meet the spectrum there, so that ε₂ falls to zero with no step. That shape is a choice. The cut, and the share of ε₂ that the cap keeps, are the whole glass's. A nearly gapless cell's index can be a fifth from the others'. In plain r²SCAN this cell's gap is 0.34 eV at Γ, but it has none on the spectrum's mesh, so a gap at Γ overstates its band gap.", "check_against_measurements": {"summary": "Against measurements on chalcogenide films and glasses, this method's mean error, and its root-mean-square error in a change, were: density 3% low and 4% (32 cases, and 1 with no value); Young's modulus 14% low and 20% (32 cases); index 7% high and 11% (18 cases); dielectric constant κ 4% high and 24% (8 cases, and 2 with no value); Tauc gap 22% low and 29% (27 cases). Over amorphous materials of all sorts, they were 1% high and 2% for 50 bond lengths, and 1% high and 13% for 53 coordination numbers. Between like materials the Tauc gap did no better than predicting no change. There were too few cases to judge dielectric constant κ. No formation energy or thermal conductivity was compared. The check didn't have the cap on the spectrum, or our DFT code's relaxation, spectra and levels, so the errors with those are untested.", "properties": {"density": {"bar": "met", "least_change_taken_as_resolved": "10%"}, "Young's modulus": {"bar": "missed, with an error in a change of 20%, against a bar of 13% and 44% for predicting no change", "least_change_taken_as_resolved": "22%"}, "refractive index": {"bar": "missed, with an error in a change of 11%, against a bar of 3.5% and 22% for predicting no change", "least_change_taken_as_resolved": "13%"}, "mean bond length": {"bar": "missed, with an error in a change of 2.7% among films, against a bar of 2% and 22% for predicting no change", "least_change_taken_as_resolved": "4%"}, "mean coordination number": {"bar": "missed, with an error in a change of 13% (15% among films), against a bar of 10% and 69% for predicting no change", "least_change_taken_as_resolved": "17%"}}, "failed": {"Tauc gap, between like materials": "an error in a change of 29%, against a bar of 9% and 24% for predicting no change"}}, "atoms_in_the_cell": {"As": 14, "Ge": 32, "Se": 12, "Te": 45}, "density_g_per_cm3": 5.274, "youngs_modulus_gpa": null, "mean_coordination": 2.738, "mean_bond_length_angstrom": 2.599, "formation_energy_ev_per_atom": 0.02, "refractive_index": 4.169, "tauc_gap_ev": 0.561, "bulk_modulus_gpa": null, "shear_modulus_gpa": null, "hse06_gap_between_levels_at_gamma_ev": 0.487, "failures": ["It gave no response to a field. As VASP had left it, its gap in r²SCAN is under 0.25 eV, which is too narrow for a finite field."], "structure_from_the_learned_potential": {"cubic_cell_side_angstrom": 14.649, "positions_angstrom": {"As": [[10.995, 13.23, 12.027], [11.188, 11.867, 14.063], [7.129, 5.82, 4.207], [2.508, 6.706, 13.661], [5.729, 8.057, 6.572], [9.751, 3.484, 0.836], [3.446, 6.468, 1.29], [0.487, 5.212, 8.986], [11.804, 3.995, 14.154], [10.97, 4.817, 3.078], [2.729, 0.413, 9.285], [5.056, 7.17, 4.38], [10.78, 1.45, 1.893], [11.568, 2.626, 3.963]], "Ge": [[5.75, 0.892, 7.234], [14.528, 8.702, 10.207], [5.879, 13.829, 13.028], [11.652, 10.256, 7.991], [8.888, 12.665, 8.734], [3.277, 12.916, 5.838], [9.378, 4.757, 7.33], [5.76, 0.691, 4.713], [12.73, 7.003, 6.639], [11.517, 6.628, 10.251], [3.501, 8.865, 1.925], [2.076, 0.701, 5.164], [1.355, 7.325, 5.295], [14.057, 2.472, 3.818], [9.246, 9.347, 7.893], [4.569, 6.604, 12.3], [11.206, 0.888, 12.791], [9.224, 13.246, 0.233], [11.334, 12.236, 3.183], [7.861, 1.418, 8.564], [4.405, 2.334, 14.417], [7.264, 8.213, 0.974], [13.982, 1.501, 8.061], [12.795, 5.192, 1.453], [10.436, 9.398, 1.131], [3.001, 3.503, 11.345], [3.486, 14.252, 1.903], [9.416, 0.147, 5.591], [9.662, 3.541, 11.573], [5.835, 6.158, 0.837], [2.471, 9.272, 4.198], [2.223, 14.208, 12.346]], "Se": [[5.208, 13.08, 4.243], [6.144, 5.157, 13.362], [9.938, 1.62, 7.393], [8.066, 10.618, 9.57], [2.158, 4.304, 13.498], [8.082, 14.361, 10.211], [9.086, 7.716, 2.374], [6.512, 4.42, 2.315], [11.235, 12.637, 8.39], [13.943, 6.49, 4.57], [11.594, 2.283, 10.875], [0.294, 0.257, 3.49]], "Te": [[12.712, 4.646, 8.001], [3.872, 9.344, 9.769], [10.038, 5.949, 12.576], [0.828, 13.882, 7.878], [13.294, 13.262, 10.828], [3.893, 10.052, 6.238], [8.116, 1.379, 3.698], [1.64, 10.496, 11.052], [11.821, 14.136, 4.902], [12.02, 9.439, 10.599], [0.751, 2.896, 6.099], [6.81, 4.44, 6.417], [3.835, 12.223, 13.055], [0.113, 12.628, 13.077], [11.687, 9.942, 4.4], [0.443, 4.078, 2.028], [13.766, 10.68, 6.044], [7.687, 3.698, 9.843], [5.555, 8.97, 11.899], [1.028, 7.76, 7.912], [10.474, 6.369, 5.203], [1.027, 11.405, 3.904], [0.681, 2.452, 10.403], [8.792, 1.855, 13.472], [12.906, 7.482, 0.217], [7.737, 11.9, 13.136], [3.815, 1.977, 3.423], [1.808, 10.102, 0.347], [8.968, 7.0, 8.972], [8.888, 11.757, 2.45], [5.929, 0.166, 0.837], [14.391, 9.146, 1.933], [3.249, 5.508, 5.328], [14.493, 6.318, 11.32], [12.932, 12.766, 1.161], [12.889, 1.532, 0.139], [7.889, 12.856, 6.339], [5.76, 10.164, 1.818], [2.011, 1.013, 14.609], [7.889, 9.184, 5.644], [3.783, 2.476, 7.846], [4.744, 13.352, 8.256], [3.938, 5.548, 10.022], [8.762, 9.007, 13.596], [4.867, 1.596, 11.774]]}}, "structure_relaxed_by_dft": {"cubic_cell_side_angstrom": 14.688, "positions_angstrom": {"As": [[10.993, 13.065, 12.095], [11.212, 11.832, 14.213], [7.229, 5.75, 4.119], [2.499, 6.756, 13.738], [5.912, 8.1, 6.449], [9.808, 3.541, 0.829], [3.537, 6.481, 1.288], [0.488, 5.315, 9.078], [11.857, 4.011, 14.199], [11.041, 4.836, 3.054], [2.875, 0.3, 9.241], [5.15, 7.104, 4.331], [10.851, 1.434, 1.86], [11.661, 2.661, 3.93]], "Ge": [[5.843, 0.834, 7.205], [14.387, 8.718, 10.235], [5.834, 13.876, 13.256], [11.5, 10.358, 8.203], [8.762, 12.667, 8.814], [3.268, 12.852, 5.809], [9.545, 4.777, 7.157], [5.797, 0.605, 4.715], [12.939, 7.059, 6.713], [11.592, 6.635, 10.23], [3.577, 8.9, 1.9], [2.08, 0.649, 5.2], [1.534, 7.204, 5.36], [14.147, 2.479, 3.839], [9.21, 9.372, 7.797], [4.521, 6.681, 12.315], [11.02, 0.738, 12.792], [9.318, 13.337, 0.274], [11.317, 12.317, 3.23], [7.876, 1.378, 8.576], [4.288, 2.549, 14.55], [7.412, 8.167, 0.903], [14.15, 1.515, 8.214], [12.878, 5.239, 1.452], [10.661, 9.191, 1.006], [3.002, 3.59, 11.329], [3.477, 14.357, 2.026], [9.444, 0.094, 5.625], [9.601, 3.518, 11.472], [5.919, 6.165, 0.762], [2.558, 9.172, 4.208], [2.219, 14.59, 12.424]], "Se": [[5.197, 13.052, 4.214], [6.178, 5.239, 13.282], [9.966, 1.531, 7.445], [7.921, 10.567, 9.489], [2.153, 4.348, 13.503], [7.994, 14.384, 10.278], [9.222, 7.596, 2.297], [6.578, 4.364, 2.219], [11.107, 12.713, 8.54], [14.115, 6.423, 4.636], [11.482, 2.144, 10.884], [0.304, 0.274, 3.489]], "Te": [[12.809, 4.638, 8.043], [3.752, 9.477, 9.844], [9.929, 5.934, 12.369], [0.878, 13.888, 7.971], [13.3, 13.358, 10.944], [4.011, 9.99, 6.262], [8.134, 1.283, 3.715], [1.472, 10.479, 11.15], [11.855, 14.152, 5.026], [11.821, 9.459, 10.776], [0.801, 2.881, 6.172], [6.94, 4.364, 6.304], [3.798, 12.463, 12.712], [0.14, 12.937, 13.19], [11.682, 9.982, 4.396], [0.476, 4.091, 2.062], [13.52, 10.574, 6.335], [7.605, 3.661, 9.773], [5.502, 9.027, 11.926], [0.922, 7.856, 7.867], [10.619, 6.406, 5.179], [1.026, 11.273, 4.072], [0.64, 2.595, 10.532], [8.737, 1.948, 13.47], [13.019, 7.514, 0.183], [7.69, 12.075, 13.261], [3.878, 2.006, 3.538], [1.909, 10.198, 0.343], [9.079, 6.991, 8.804], [8.866, 11.909, 2.515], [5.893, 0.35, 0.909], [14.538, 9.348, 1.997], [3.464, 5.432, 5.406], [14.399, 6.313, 11.42], [12.933, 12.92, 1.199], [12.807, 1.497, 0.013], [7.847, 12.891, 6.391], [5.89, 10.104, 1.777], [1.99, 1.1, 0.147], [8.037, 9.232, 5.452], [3.857, 2.407, 7.875], [4.797, 13.353, 8.222], [3.764, 5.706, 10.012], [8.915, 8.993, 13.585], [4.805, 1.734, 11.938]]}}, "structure_as_vasp_had_left_it": {"cubic_cell_side_angstrom": 14.701, "positions_angstrom": {"As": [[10.998, 13.076, 12.106], [11.225, 11.841, 14.227], [7.244, 5.757, 4.121], [2.497, 6.761, 13.764], [5.929, 8.107, 6.454], [9.822, 3.549, 0.835], [3.548, 6.481, 1.299], [0.494, 5.327, 9.091], [11.871, 4.014, 14.207], [11.06, 4.839, 3.05], [2.865, 0.306, 9.251], [5.159, 7.11, 4.336], [10.861, 1.432, 1.862], [11.673, 2.661, 3.934]], "Ge": [[5.839, 0.833, 7.211], [14.401, 8.742, 10.235], [5.843, 13.884, 13.261], [11.493, 10.384, 8.223], [8.75, 12.686, 8.824], [3.26, 12.86, 5.813], [9.557, 4.776, 7.169], [5.796, 0.607, 4.717], [12.956, 7.069, 6.712], [11.606, 6.642, 10.241], [3.594, 8.905, 1.904], [2.078, 0.651, 5.215], [1.543, 7.213, 5.36], [14.16, 2.482, 3.841], [9.212, 9.384, 7.807], [4.519, 6.685, 12.332], [11.023, 0.737, 12.806], [9.329, 13.355, 0.277], [11.336, 12.334, 3.232], [7.872, 1.382, 8.585], [4.28, 2.538, 14.566], [7.43, 8.167, 0.901], [14.153, 1.53, 8.22], [12.9, 5.238, 1.447], [10.683, 9.202, 1.008], [2.999, 3.596, 11.348], [3.469, 14.366, 2.04], [9.446, 0.096, 5.631], [9.602, 3.52, 11.484], [5.931, 6.166, 0.762], [2.571, 9.185, 4.212], [2.22, 14.595, 12.42]], "Se": [[5.194, 13.064, 4.213], [6.177, 5.235, 13.293], [9.967, 1.535, 7.454], [7.909, 10.579, 9.493], [2.146, 4.35, 13.524], [7.988, 14.402, 10.293], [9.242, 7.593, 2.296], [6.595, 4.363, 2.22], [11.099, 12.74, 8.558], [14.136, 6.427, 4.634], [11.484, 2.144, 10.894], [0.302, 0.272, 3.498]], "Te": [[12.822, 4.646, 8.058], [3.769, 9.475, 9.839], [9.931, 5.939, 12.38], [0.867, 13.907, 7.974], [13.308, 13.381, 10.956], [4.023, 10.001, 6.273], [8.139, 1.285, 3.714], [1.483, 10.504, 11.141], [11.863, 14.168, 5.038], [11.83, 9.479, 10.788], [0.801, 2.895, 6.177], [6.948, 4.368, 6.309], [3.807, 12.464, 12.697], [0.146, 12.916, 13.189], [11.695, 9.993, 4.4], [0.486, 4.084, 2.057], [13.515, 10.581, 6.363], [7.605, 3.671, 9.782], [5.517, 9.026, 11.932], [0.93, 7.864, 7.869], [10.631, 6.408, 5.182], [1.036, 11.286, 4.081], [0.634, 2.604, 10.546], [8.737, 1.949, 13.486], [13.049, 7.519, 0.182], [7.701, 12.081, 13.273], [3.877, 2.016, 3.539], [1.934, 10.202, 0.331], [9.087, 7.002, 8.819], [8.882, 11.912, 2.517], [5.889, 0.338, 0.909], [14.573, 9.36, 1.996], [3.477, 5.441, 5.432], [14.415, 6.336, 11.433], [12.954, 12.932, 1.196], [12.82, 1.499, 0.009], [7.841, 12.907, 6.395], [5.912, 10.106, 1.788], [1.978, 1.083, 0.141], [8.058, 9.237, 5.452], [3.855, 2.414, 7.881], [4.792, 13.367, 8.24], [3.763, 5.712, 10.024], [8.936, 9.0, 13.596], [4.798, 1.731, 11.943]]}}, "notes_on_the_results": {"why_null": "Values of youngs_modulus_gpa, bulk_modulus_gpa and shear_modulus_gpa that aren't known to be sound are left out."}, "run_times": ["melt and quench on a learned NEP in LAMMPS, and an anneal on PET-MAD-S 1.6, 6 runs (97 to 103 atoms): 847 to 1,373 s each on 4 vCPUs (AMD EPYC).", "r²SCAN+rVV10 relaxation in our DFT code, 6 runs (97 to 103 atoms): 97 to 148 s each on 8 vCPUs (AMD EPYC).", "r²SCAN optical spectrum and HSE06 levels in our DFT code, 6 runs (97 to 103 atoms): 128 to 193 s each on 16 vCPUs (AMD EPYC, Intel Xeon)."]}